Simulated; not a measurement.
{"film": "amorphous In–Ga–Zn oxide (In:Ga:Zn = 1:3:2)", "defect": "one added H", "method": "Plane-wave PAW DFT in VASP 6.6.1, with the potentials In_d, Ga_d_GW, Zn, O and H, at 450 eV, in a periodic amorphous cell of about 72 metal atoms, made self-consistent at the one k-point (¼, ¼, ¼). Each run begins with a rough one in PBEsol, which in a charged cell gives a BRMIX warning, as it starts from neutral atoms. Every run is a single point at a structure that r²SCAN relaxed in our DFT code, in a cell that a learned potential had quenched. A defect's structure is a minimum from a search about one site. It needn't be the lowest there, nor its charge the stable one. The cell has one defect for about 100 O, and a uniform background cancels any charge. Its O are matched to the perfect film's by the least movement, which also names any vacant site, and a distance from the defect is from the nearest of that site and its H. The O K edge is the absorption of X-rays by one O's 1s electron, in the dipole approximation, as the mean of three polarisations. The cell is made self-consistent, without spin, with a whole 1s electron or half of one taken from that O and from the cell, in the meta-GGA r²SCAN or LAK. With that density held, the empty levels are found at four special k-points. A line's energy is its level, plus the cost in total energy of the whole hole in the same functional, plus one constant for each method, which puts crystalline ZnO's highest peak at 537.6 eV, the median of seven published spectra, which span 1.1 eV. Lines are Gaussians, 1 eV wide at half height, and there are no vibrations or excitations of a second electron. Everything is for 528 to 548 eV. The edge is where the cross-section first reaches 0.25 Mb, the mean energy is weighted by it, and a peak is a maximum that stands out by 3% of the highest. An initial-state shift is the depth of r²SCAN's 1s level with no hole, less the mean in the perfect cell. For that, the levels of the half of the atoms that lie furthest from the defect are aligned with the perfect cell's. The O is the hydroxyl's, or at a vacancy the one within 4 Å whose level the vacancy changes most, up or down. It's compared with the O at the same site of the perfect film. A film's spectrum would be the mean over all its O. The initial-state shifts aren't corrected for the charged defect's periodic images or background. In, Ga and Zn count as bonded to O within 2.65, 2.35 and 2.5 Å, and to H within 2.45, 2.2 and 2.25, and H to O within 1.3.", "film's_making": "The film is modelled by 8 cubic, periodic and stoichiometric cells of 168 atoms, with no surface and no hydrogen of their own. A learned potential cooled each from a melt, at 10 K/ps from 1,900 to 700 K, at no pressure. r²SCAN relaxed the cells to zero pressure, though a cube keeps a shear stress of about 1 GPa, and aged them: it put a vacancy (neutral, and +2) or a proton at each O, or a hydride beside each metal atom, relaxed, undid that and relaxed again, and kept any form that was over 0.04 eV lower with no O–O or metal–metal bond. A wider search can still find lower ones. A sputtered or ALD film isn't made so, and its structure may differ.", "known_errors": "At three sites in r²SCAN with a whole hole, a 3×3×3 mesh in place of the four k-points changed the cross-section by 1% on average, and moved the edge and peaks by at most 0.1 eV, though a faint peak can come or go. No larger cell was tried, and no second code has repeated a spectrum.", "lab_check": "Six measured peaks of crystalline β-Ga₂O₃, In₂O₃ and Mg(OH)₂ were compared with our nearest ones. On the scale that we had fixed beforehand, from the highest peaks of ZnO and MgO, r²SCAN's with a whole hole were 1.0 eV off on average, or 30% of the peaks' spacing, which misses our bar of 15%. That matched different peaks of MgO, so after seeing the spectra we set the scale here on ZnO alone. On it the miss is 0.5 eV (15%) with a whole hole in either functional, which is no fresh test. Half a hole does as well on the oxides, but gives no separate first peak in the hydroxide. The heights weren't checked, and we found no measured spectrum of a film like these or of a defect.", "series": "O K edges: added H atoms in amorphous In–Ga–Zn oxide (In:Ga:Zn = 1:3:2)", "cell": {"name": "cell 8, site 108", "atoms_with_no_defect": "In12 Ga36 Zn24 O96", "side_Å": 12.84, "film's_density_g/cm³": 5.48}, "charge": "+1", "hydrogen_is": "a hydroxyl", "atoms_within_4_Å_of_the_defect_or_described_below,_by_their_numbers_in_this_cell,_xyz_in_Å": "H 168: 0.00 0.00 0.00; O 104: 0.22 -0.87 0.36; O 129: -0.38 1.96 0.42; Ga 28: 0.80 -1.88 -1.15; Ga 26: -1.41 1.03 1.64; Zn 69: 1.47 -0.38 1.94; O 132: 1.93 -0.45 -1.79; O 118: -0.39 1.44 -2.34; O 126: -2.71 0.15 0.62; O 73: -0.12 0.38 2.78; O 159: 2.68 0.77 0.75; Zn 49: 1.61 2.37 0.40; O 108: -0.76 -1.79 -2.22; Ga 36: -1.07 2.68 -1.14; Ga 17: 1.44 1.25 -2.49; Zn 71: -1.22 -0.09 -3.15; O 122: 0.33 -3.50 -0.20; Ga 44: 3.51 -0.28 -0.56; O 78: 2.99 -2.06 -0.07; Zn 60: -2.68 -1.97 -1.72; O 153: 2.14 2.67 -1.52; Ga 19: -1.13 -3.58 0.86; O 152: -2.74 -2.73 0.18; Ga 46: -3.32 -1.39 1.44; Zn 51: -3.69 0.92 -0.89; O 75: 2.21 -2.06 2.62", "about_this_form": ["The film doesn't go back once this defect is undone, so its changes include a lasting rearrangement."], "O": "atom 104", "is": "a hydroxyl's O", "neighbours_(and_how_many_O_each_metal_has)": "Ga at 1.91 Å (5 O), Zn at 2.07 Å (5 O); H at 0.971 Å", "from_the_defect_Å": 0.97, "in_the_perfect_film": "Ga at 1.91 Å (4 O), Ga at 1.94 Å (5 O), Zn at 2.01 Å (4 O)", "moved_from_there_Å": 0.51, "initial-state_shift_in_r²SCAN_eV": -0.01, "of_which_the_change_from_the_perfect_film_eV": 0.59, "absorption_in_the_perfect_film": {"cross-section_in_Mb_at_every_0.5_eV_from_528_eV": {"r²SCAN, whole hole": "0.00 0.00 0.00 0.00 0.00 0.01 0.04 0.10 0.20 0.35 0.58 0.89 1.11 1.02 0.89 0.81 0.77 0.75 0.80 0.84 0.85 0.86 0.81 0.67 0.62 0.69 0.63 0.47 0.35 0.29 0.27 0.28 0.31 0.33 0.33 0.30 0.30 0.30 0.28 0.28 0.29", "r²SCAN, half a hole": "0.00 0.00 0.00 0.00 0.01 0.03 0.07 0.12 0.19 0.29 0.46 0.71 0.95 1.06 1.00 0.91 0.84 0.84 0.89 0.95 1.07 1.13 1.00 0.84 0.85 0.95 0.87 0.66 0.49 0.38 0.35 0.36 0.39 0.41 0.38 0.38 0.37 0.33 0.31 0.32 0.32", "LAK, whole hole": "0.00 0.00 0.00 0.00 0.00 0.02 0.05 0.11 0.20 0.35 0.57 0.88 1.11 1.01 0.87 0.81 0.78 0.76 0.78 0.78 0.78 0.80 0.77 0.65 0.61 0.66 0.60 0.45 0.33 0.28 0.27 0.29 0.31 0.33 0.33 0.30 0.31 0.30 0.27 0.27 0.28"}, "peaks_in_eV_(and_Mb)": {"r²SCAN, whole hole": "534.1 (1.12), 538.4 (0.87), 540.6 (0.69), 544.7 (0.33)", "r²SCAN, half a hole": "534.5 (1.06), 538.4 (1.13), 540.6 (0.95), 544.4 (0.41)", "LAK, whole hole": "534.1 (1.11), 538.6 (0.80), 540.6 (0.66), 544.6 (0.33)"}, "edge_eV": {"r²SCAN, whole hole": 532.2, "r²SCAN, half a hole": 532.32, "LAK, whole hole": 532.19}, "mean_energy_eV": {"r²SCAN, whole hole": 538.37, "r²SCAN, half a hole": 538.75, "LAK, whole hole": 538.35}}, "absorption_with_the_defect": {"cross-section_in_Mb_at_every_0.5_eV_from_528_eV": {"r²SCAN, whole hole": "0.00 0.00 0.00 0.00 0.00 0.00 0.00 0.00 0.01 0.04 0.09 0.19 0.34 0.54 0.89 1.32 1.59 1.49 1.05 0.70 0.67 0.78 0.78 0.79 0.85 0.81 0.74 0.74 0.82 0.73 0.52 0.39 0.33 0.28 0.29 0.31 0.32 0.33 0.34 0.40 0.44", "r²SCAN, half a hole": "0.00 0.00 0.00 0.00 0.00 0.00 0.00 0.01 0.02 0.04 0.08 0.13 0.18 0.27 0.43 0.67 0.99 1.27 1.22 0.91 0.89 0.96 0.95 1.04 1.05 0.98 0.96 1.01 1.12 1.06 0.84 0.64 0.47 0.40 0.40 0.40 0.39 0.36 0.40 0.47 0.46", "LAK, whole hole": "0.00 0.00 0.00 0.00 0.00 0.00 0.00 0.00 0.01 0.04 0.10 0.20 0.35 0.56 0.88 1.30 1.55 1.48 1.09 0.73 0.64 0.73 0.75 0.74 0.79 0.78 0.70 0.68 0.77 0.75 0.56 0.41 0.34 0.29 0.29 0.31 0.32 0.33 0.34 0.39 0.43"}, "peaks_in_eV_(and_Mb)": {"r²SCAN, whole hole": "536.1 (1.60), 540.1 (0.85), 542.0 (0.82)", "r²SCAN, half a hole": "536.7 (1.31), 539.7 (1.06), 542.1 (1.13)", "LAK, whole hole": "536.1 (1.57), 540.2 (0.80), 542.2 (0.79)"}, "edge_eV": {"r²SCAN, whole hole": 533.72, "r²SCAN, half a hole": 534.39, "LAK, whole hole": 533.69}, "mean_energy_eV": {"r²SCAN, whole hole": 539.39, "r²SCAN, half a hole": 540.23, "LAK, whole hole": 539.38}}, "change_from_the_perfect_film_eV": {"edge": {"r²SCAN, whole hole": 1.53, "r²SCAN, half a hole": 2.08, "LAK, whole hole": 1.5}, "mean energy": {"r²SCAN, whole hole": 1.02, "r²SCAN, half a hole": 1.47, "LAK, whole hole": 1.02}}, "run_times": ["r²SCAN ground state, with core levels and field gradients, in VASP, 2 runs (168 to 169 atoms): 779 to 898 s each on 16 vCPUs (AMD EPYC, Intel Xeon).", "r²SCAN single point with a core hole, and its absorption at that density, in VASP, 2 runs (168 to 169 atoms): 2,746 to 3,027 s each on 16 vCPUs (AMD EPYC).", "r²SCAN single point with half a core hole, and its absorption at that density, in VASP, 2 runs (168 to 169 atoms): 2,419 to 2,949 s each on 16 vCPUs (AMD EPYC, Intel Xeon).", "LAK single point with a core hole, and its absorption at that density, in VASP, 2 runs (168 to 169 atoms): 2,421 to 2,599 s each on 16 vCPUs (AMD EPYC, Intel Xeon).", "LAK ground state, with core levels and field gradients, in VASP, 2 runs (168 to 169 atoms): 727 to 1,024 s each on 16 vCPUs (Intel Xeon)."]}